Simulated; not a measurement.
{"formula": "Ba2PaIrS6", "space_group": "Fm-3m", "property": "band gap", "method": {"name": "HSE06, without phonons or spin–orbit coupling, but for the values that name the coupling", "program": "dft", "known_error": "In our three tests on gaps that end in an empty f level, HSE06 without spin–orbit coupling lay 0 to 1.1 eV above the measured optical gap."}, "notes": ["In our tests on eight semiconductors of Ru or Ir, HSE06's gaps were 0.3 eV wider than measured on average, and r²SCAN's were the nearer in six.", "HSE06's band edges were sought on its k-mesh, at points where the ground state's bands lie at or near their edges, and where its own levels pointed to a narrower gap. So a place that symmetry doesn't fix is usually taken from those bands, and is only rough.", "The change that spin–orbit coupling makes to the gap is from HSE06 made self-consistent with it.", "Coordinates of k are in the reciprocal axes of the conventional cell.", "The remaining notes are on the crystal's structure and ground state.", "Few compounds of Pa have been made, so a missing competing phase is likelier than usual."], "values": {"band_gap_eV": 2.18, "gap_type": "indirect", "valence_top_at": "X", "conduction_bottom_at": "near k = (0.33, 0, 0)", "least_direct_gap_eV": 2.31, "least_direct_gap_at": "X", "band_gap_with_spin_orbit_eV": 2.07, "least_direct_gap_with_spin_orbit_eV": 2.21}, "structure": {"cell": {"a": 9.883}, "sites": [["Ba", "8c", 0.25, 0.25, 0.25], ["Pa", "4a", 0, 0, 0], ["Ir", "4b", 0.5, 0.5, 0.5], ["S", "24e", 0.2611, 0, 0]], "relaxed_in": "r²SCAN", "starting_structure": "a calculated one from the Alexandria database"}, "ground_state": {"method": "r²SCAN", "program": "dft", "energy_above_hull_meV_per_atom": 52, "band_gap_eV": 1.37, "band_gap_with_spin_orbit_eV": 1.22, "magnetic_order": "none"}, "run_times": {"this_property": ["HSE06 single point with band energies, 2 runs (10 atoms): 11 s (16 k-points, bands at 1 k-point) and 72 s (4×4×4 k-mesh, bands at 2 k-points) on 16 vCPUs (Intel Xeon).", "HSE06+SOC single point with band energies (10 atoms, 16 k-points, bands at 1 k-point): 60 s on 16 vCPUs (Intel Xeon).", "Together these used 38 vCPU-minutes."]}}